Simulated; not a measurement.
{"formula": "Mg2TaWO6", "space_group": "R3", "property": "effective masses", "method": {"name": "r²SCAN+U without spin–orbit coupling or phonons, as the bare bands' conductivity masses, averaged over each edge's carriers at 300 K", "program": "The DFT code and BoltzTraP2 26.3.1"}, "notes": ["A carrier's mass is the harmonic mean over directions.", "The distance to the next band is the least at one k-point, among the states within 0.1 eV of the edge.", "Spin–orbit coupling on its heavy atoms can change the masses markedly.", "The moments are held in their order, which a real crystal may have lost at 300 K. Another order, even of nearly the same energy, can halve or double a heavy mass.", "These masses can depend strongly on the U, and with the same U two codes differed by a quarter in one of our tests. Real carriers in such a crystal may hop as small polarons, which are left out.", "The remaining notes are on the crystal's structure and ground state.", "The gap in r²SCAN+U may be too narrow, but a U on Mo or W can also open a gap in a crystal that is really a metal.", "The magnetic orders were compared without spin–orbit coupling, which is strong on W, and can change which is lowest.", "r²SCAN+U can choose the wrong magnetic order, or give one to a crystal that really has none."], "caution": "Some of these results are doubtful; see the notes after them.", "values": {"electron_mass_mₑ": 6.8, "electron_masses_by_direction_mₑ": {"in the ab plane": 6.1, "along c": 8.8}, "electron_density_of_states_mass_mₑ": 14, "effective_density_of_conduction_states_at_300_K_per_cm3": 1.3e+21, "distance_to_the_next_conduction_band_of_its_spin_eV": 0.03, "hole_mass_mₑ": 22, "hole_masses_by_direction_mₑ": {"in the ab plane": 18, "along c": 40}, "hole_density_of_states_mass_mₑ": 27, "effective_density_of_valence_states_at_300_K_per_cm3": 3.5e+21, "distance_to_the_next_valence_band_of_its_spin_eV": 0.0}, "structure": {"cell": {"a": 5.23, "c": 14.097}, "sites": [["Mg", "3a", 0, 0, 0], ["Mg", "3a", 0, 0, 0.4964], ["Ta", "3a", 0, 0, 0.2049], ["W", "3a", 0, 0, 0.7041], ["O", "9b", 0.0282, 0.6885, 0.2732], ["O", "9b", 0.0404, 0.3709, 0.7778]], "relaxed_in": "r²SCAN+U (U = 3 eV on W)", "starting_structure": "a calculated one from the Alexandria database"}, "ground_state": {"method": "r²SCAN+U", "program": "dft", "energy_above_hull_meV_per_atom": 113, "magnetic_order": "antiferromagnetic"}, "notes_on_the_results": {"notes": ["The magnetic cell is twice as large as the crystal's primitive cell. That folds the bands, so the next band can be the same one, brought from another wavevector.", "The remaining notes are on the crystal's structure and ground state.", "Learned potentials relaxed some other structures of this formula and put them higher, and DFT didn't calculate them, so one may still be lower.", "The lowest calculated mixture of competing phases rests on the fitted energy of W, with which that metal's compounds are usually off by 0.1 eV for each of its atoms, and seldom by over 0.3. Alloys and other metal-rich compounds of W are left out in r²SCAN+U, and one of them might lower the mixture."], "on_the_method": {"known_error": "We have no test on magnets or on bands as narrow as its electrons' and holes', whose masses depend strongly on the functional and the U, and whose real carriers often hop as small polarons."}}, "run_times": {"this_property": ["r²SCAN+U single point with band energies, 6 runs (20 atoms, 196 k-points, spin-polarised): from 20 s (bands at 46 k-points) to 83 s (bands at 320 k-points) on 16 vCPUs (AMD EPYC), summing to 5.3 min.", "BoltzTraP2, band interpolation and Boltzmann transport (20 atoms, 16 bands, 405 irreducible k-points): 13 s on 4 vCPUs (AMD EPYC).", "Together these used 85 vCPU-minutes."]}}